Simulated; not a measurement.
{"formula": "NiRu4Ir4", "space_group": "I4/mmm", "property": "relaxed structure and formation energy", "method": {"name": "r²SCAN", "program": "dft", "known_error": "On alloys and other crystals with few anions or none in our tests, it missed measured formation enthalpies by 0.05 eV per atom and volumes by 1.5% on average. Its competing phases and elements may have used any of our builds. Put on one zero, their energies agreed within 0.13 meV per atom in nine of ten, but about one magnetic run in fifty ended in another state."}, "notes": ["A learned potential took the relaxation's first steps, and DFT finished it. No distortion of lower symmetry was looked for, except any that an order of spins or orbitals brings, so the crystal may be unstable against one.", "The values with spin–orbit coupling rest on a further run, with no atom moved. All the others leave it out.", "The hull is built from a list of measured and predicted phases of these elements, in the same method. Most of those were relaxed by a learned potential and then loosely by DFT, which in a few left the potential's cell as it was.", "In our tests the cohesive energies of 22 transition metals missed by 0.4 eV per atom on average, and a compound carries its elements' errors in proportion.", "The states at the Fermi level are averaged over about 0.1 eV.", "The formation energy is relative to ferromagnetic fcc Ni, hcp Ru and fcc Ir.", "Our list of phases has no other structure of this formula, so none was compared."], "structure": {"cell": {"a": 8.04, "c": 3.774}, "sites": [["Ni", "2a", 0, 0, 0], ["Ru", "8i", 0.3391, 0, 0], ["Ir", "8h", 0.3325, 0.3325, 0]], "relaxed_in": "r²SCAN", "before_relaxation": {"source": "a calculated one from the Alexandria database", "space_group": "I4/mmm", "cell": {"a": 8.116, "c": 3.81}, "sites": [["Ni", "2a", 0, 0, 0], ["Ru", "8i", 0.338, 0, 0], ["Ir", "8h", 0.3325, 0.3325, 0]]}}, "values": {"formation_energy_eV_per_atom": 0.0, "energy_above_hull_meV_per_atom": 47, "cohesive_energy_eV_per_atom": 6.48, "band_gap_eV": 0.0, "states_at_fermi_level_per_eV_per_atom": 0.84, "unenhanced_sommerfeld_coefficient_mJ_per_K2_per_mol_of_atoms": 1.99, "density_g_per_cm3": 16.77, "volume_Å3_per_atom": 13.55, "magnetic_order": "none", "formation_energy_with_spin_orbit_eV_per_atom": -0.009, "band_gap_with_spin_orbit_eV": 0.0, "states_at_fermi_level_with_spin_orbit_per_eV_per_atom": 0.82, "dimensions_of_bonding": 3, "is_polar": false, "nearest_neighbours_Å": {"Ru–Ru": 2.59, "Ir–Ir": 2.66, "Ni–Ir": 2.68}, "neighbours": {"Ni": "8 Ir at 2.68 Å and 4 Ru at 2.73 Å [cuboctahedron]", "Ru": "5 Ru (1 at 2.59 and 4 at 2.63 Å), 6 Ir (2 at 2.67 and 4 at 2.70 Å) and 1 Ni at 2.73 Å [cuboctahedron]", "Ir": "4 Ir (2 at 2.66 and 2 at 2.69 Å), 6 Ru (2 at 2.67 and 4 at 2.70 Å) and 2 Ni at 2.68 Å [cuboctahedron]"}, "shortest_distances_of_other_pairs_Å": {"Ni–Ni": 3.77}, "lowest_mixture_of_other_formulas": [{"formula": "RuIr", "space_group": "Pmma", "share_of_atoms": 0.444, "formation_energy_eV_per_atom": -0.052, "structure_is_from": "our own calculations"}, {"formula": "Ru2Ir", "space_group": "Cmcm", "share_of_atoms": 0.333, "formation_energy_eV_per_atom": -0.057, "structure_is_from": "Alexandria"}, {"formula": "NiIr", "space_group": "I4_1/amd", "share_of_atoms": 0.222, "formation_energy_eV_per_atom": -0.021, "structure_is_from": "Alexandria"}], "energy_above_that_mixture_meV_per_atom": 47}, "notes_on_the_results": {"notes": ["No lower state came from starting with parallel or opposed spins."]}, "run_times": {"relaxation_and_ground_state": ["The learned potential PET-OMat, first guess at the structure, which DFT may not use (9 atoms): 10 s on 4 vCPUs (AMD EPYC).", "r²SCAN single point, 8 runs: from 8 s (9 atoms, 320 k-points, light settings) to 41 s (18 atoms, 160 k-points, spin-polarised, light settings) on 4 vCPUs (Intel Xeon), summing to 2.4 min.", "r²SCAN single point, 2 runs (18 atoms, spin-polarised, light settings): 13 s (160 k-points) and 14 s (180 k-points) on 16 vCPUs (AMD EPYC).", "r²SCAN relaxation (9 atoms, 320 k-points, 6 steps): 23 s on 4 vCPUs (Intel Xeon).", "r²SCAN relaxation (9 atoms, 648 k-points, 5 steps): 12 s on 16 vCPUs (Intel Xeon).", "r²SCAN single point with band energies (9 atoms, 375 k-points, bands at 159 k-points): 34 s on 4 vCPUs (Intel Xeon).", "r²SCAN single point with density of states (9 atoms, 192 k-points, 1,536-point k-mesh for the density of states): 25 s on 4 vCPUs (Intel Xeon).", "r²SCAN+SOC single point with density of states (9 atoms, 192 k-points, 1,536-point k-mesh for the density of states): 18 s on 16 vCPUs (Intel Xeon).", "Together these used 31 vCPU-minutes."]}}